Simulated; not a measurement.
{"formula": "Rb2KAsF6", "space_group": "Fm-3m", "property": "Bader charges", "method": {"name": "r²SCAN, with Bader's analysis of the density", "program": "our DFT code", "known_error": "In our tests on over 100 crystals, our DFT code's and VASP's mean charges of an element differed by 0.01 e in the median, and by about 0.3 e at most, in perchlorates, where our DFT code's match a calculation with all the electrons."}, "notes": ["A Bader charge is not an oxidation state: in a salt it's usually smaller, and in an alloy it also counts how the atoms share the space.", "Our own script averages the atoms' charges, and gives any maximum of the density on a bond between two like atoms of a non-metal or metalloid to those atoms.", "The remaining notes are on the crystal's structure and ground state.", "The gap of a halide in r²SCAN is typically 25 to 35% too narrow, by our tests."], "structure": {"cell": {"a": 9.084}, "sites": [["Rb", "8c", 0.25, 0.25, 0.25], ["K", "4a", 0, 0, 0], ["As", "4b", 0.5, 0.5, 0.5], ["F", "24e", 0.2745, 0, 0]], "relaxed_in": "r²SCAN", "starting_structure": "a calculated one from the Materials Project"}, "values": {"mean_charges_e": {"Rb": 0.92, "K": 0.88, "As": 2.02, "F": -0.79}, "mean_basin_volumes_Å3": {"Rb": 28.2, "K": 17.4, "As": 10.6, "F": 17.2}}, "ground_state": {"method": "r²SCAN", "program": "our DFT code", "energy_above_hull_meV_per_atom": 76, "magnetic_order": "none"}, "notes_on_the_results": {"notes": ["The remaining notes are on the crystal's structure and ground state.", "Another structure of this formula, one from OQMD in space group P2_1/c, lies 11 meV per atom below the crystal."]}, "run_times": {"this_property": ["Our DFT code, r²SCAN single point with Bader charges (10 atoms, 6×6×6 k-mesh): 10 s on 4 vCPUs (Intel Xeon)."]}}